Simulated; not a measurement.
{"formula": "Ti5ZnIn2", "space_group": "I4/mmm", "property": "relaxed structure and formation energy", "method": {"name": "r²SCAN", "program": "dft", "known_error": "On alloys and other crystals with few anions or none in our tests, it missed measured formation enthalpies by 0.05 eV per atom and volumes by 1.5% on average. Its competing phases and elements may have used any of our builds. Put on one zero, their energies agreed within 0.13 meV per atom in nine of ten, but about one magnetic run in fifty ended in another state."}, "notes": ["A learned potential took the relaxation's first steps, and DFT finished it. No distortion of lower symmetry was looked for, except any that an order of spins or orbitals brings, so the crystal may be unstable against one.", "The hull is built from a list of measured and predicted phases of these elements, in the same method. Most of those were relaxed by a learned potential and then loosely by DFT, which in a few left the potential's cell as it was.", "In our tests the cohesive energies of 22 transition metals missed by 0.4 eV per atom on average, and a compound carries its elements' errors in proportion.", "The states at the Fermi level are averaged over about 0.1 eV.", "A label such as Ti1 counts that element's sites, in the structure's order.", "The formation energy is relative to ω-Ti (lower in r²SCAN than its usual form), hcp Zn and tetragonal In.", "Our list of phases has no other structure of this formula, so none was compared.", "r²SCAN can give a metal moments that are too large, or that the real one lacks, and can choose the wrong order."], "caution": "Some of these results are doubtful; see the notes after them.", "structure": {"cell": {"a": 4.082, "c": 17.103}, "sites": [["Ti", "2a", 0, 0, 0], ["Ti", "8g", 0, 0.5, 0.1173], ["Zn", "2b", 0, 0, 0.5], ["In", "4e", 0, 0, 0.2499]], "relaxed_in": "r²SCAN", "before_relaxation": {"source": "a calculated one from the Alexandria database", "space_group": "I4/mmm", "cell": {"a": 4.08, "c": 17.089}, "sites": [["Ti", "2a", 0, 0, 0], ["Ti", "8g", 0, 0.5, 0.1158], ["Zn", "2b", 0, 0, 0.5], ["In", "4e", 0, 0, 0.2497]]}}, "values": {"formation_energy_eV_per_atom": -0.172, "energy_above_hull_meV_per_atom": 68, "cohesive_energy_eV_per_atom": 3.88, "band_gap_eV": 0.0, "states_at_fermi_level_per_eV_per_atom": 0.9, "unenhanced_sommerfeld_coefficient_mJ_per_K2_per_mol_of_atoms": 2.11, "density_g_per_cm3": 6.23, "volume_Å3_per_atom": 17.81, "magnetic_order": "antiferromagnetic", "kind_of_order_is_decided_in_this_method": false, "net_moment_μB_per_formula_unit": 0.0, "dimensions_of_bonding": 3, "is_polar": false, "nearest_neighbours_Å": {"Ti–Ti": 2.86, "Ti–Zn": 2.86, "In–In": 2.89}, "neighbours": {"Ti1": "8 Ti at 2.86 Å and 4 Zn at 2.89 Å [cuboctahedron]", "Ti2": "6 Ti (2 at 2.86 and 4 at 2.89 Å), 2 Zn at 2.86 Å and 4 In at 3.05 Å [cuboctahedron]", "Zn": "12 Ti (8 at 2.86 and 4 at 2.89 Å) [cuboctahedron]", "In": "4 In at 2.89 Å and 8 Ti at 3.05 Å [cuboctahedron]"}, "lowest_mixture_of_other_formulas": [{"formula": "Ti3In", "space_group": "I4/mmm", "share_of_atoms": 0.5, "formation_energy_eV_per_atom": -0.197, "structure_is_from": "the Materials Project"}, {"formula": "Ti2ZnIn", "space_group": "P4/mmm", "share_of_atoms": 0.5, "formation_energy_eV_per_atom": -0.283, "structure_is_from": "Alexandria"}], "energy_above_that_mixture_meV_per_atom": 68}, "notes_on_the_results": {"notes": ["The magnetic order is undecided, since the lowest states are too close to rank with confidence."]}, "run_times": {"relaxation_and_ground_state": ["The learned potential PET-MAD, first guess at the structure, which DFT may not use (8 atoms): 9 s on 4 vCPUs (AMD EPYC).", "r²SCAN single point, 2 runs (8 atoms, spin-polarised): 21 s (64 k-points) and 3.7 min (576 k-points) on 4 vCPUs (AMD EPYC).", "r²SCAN relaxation, 2 runs (8 atoms, 243 k-points, spin-polarised): 12 s (7 steps) and 21 s (6 steps) on 16 vCPUs (AMD EPYC).", "r²SCAN single point, 11 runs (8 atoms): from 10 s (400 k-points, light settings) to 53 s (576 k-points, spin-polarised) on 4 vCPUs (AMD EPYC), summing to 5.7 min.", "r²SCAN single point, 8 runs (16 atoms, spin-polarised): from 6 s (196 k-points, light settings) to 26 s (200 k-points, light settings) on 16 vCPUs (AMD EPYC), summing to 2.2 min.", "r²SCAN relaxation (8 atoms, 243 k-points, spin-polarised, 5 steps): 87 s on 16 vCPUs (AMD EPYC).", "r²SCAN single point with band energies (16 atoms, 288 k-points, bands at 103 k-points, spin-polarised): 34 s on 16 vCPUs (AMD EPYC).", "Together these used 1.9 vCPU-hours."]}}